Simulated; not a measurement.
{"formula": "Mn4Pd5In", "space_group": "Pmmm", "property": "electric field gradients and quadrupole couplings", "method": {"name": "r²SCAN", "program": "our DFT code", "known_error": "In our tests on 74 crystals, none a known magnet or with a U, 83 quadrupole couplings lay typically 10% from the measured ones, but small ones can be far off, and in four salts with nearly degenerate d orbitals Fe's Mössbauer splittings were mostly 1.6 to 3 times too large."}, "notes": ["The gradients are for atoms at rest. Vzz is the tensor's principal value of largest size. A coupling is the size of eQVzz/h, for the isotope's tabulated quadrupole moment Q (Stone, IAEA, INDC(NDS)-0833, 2021). A site's number counts its element's sites in the structure's order.", "Spin–orbit coupling is left out, which can move the gradients at and beside In. In our tests it moved some heavy elements' by next to nothing, and Bi's in Bi₂Se₃ by over half.", "The gradients are those of the magnetic state, whose order, uneven filling of the orbitals or slight distortion can give a site a gradient or an asymmetry that the structure's symmetry forbids. Where it makes a site's atoms differ, the largest is given. An NQR line leaves out the hyperfine field of that order, which would split it.", "The remaining notes are on the crystal's structure and ground state.", "r²SCAN can give a metal moments that are too large, or that the real one lacks, and can choose the wrong order.", "r²SCAN's large moments on Mn made several metals' volumes over 5% too large in our tests."], "caution": "Some of these results are doubtful; see the notes after them.", "values": {"sites": {"Mn1": {"Vzz_1e21_V_per_m2": -1.23, "asymmetry": 0.16, "isotope": "55Mn", "quadrupole_coupling_size_MHz": 9.78, "highest_NQR_line_MHz": 2.92}, "Mn2": {"Vzz_1e21_V_per_m2": -2.15, "asymmetry": 0.08, "isotope": "55Mn", "quadrupole_coupling_size_MHz": 17.2, "highest_NQR_line_MHz": 5.14}, "Pd1": {"Vzz_1e21_V_per_m2": 3.66, "asymmetry": 0.63, "isotope": "105Pd", "quadrupole_coupling_size_MHz": 58.4, "highest_NQR_line_MHz": 16.4}, "Pd2": {"Vzz_1e21_V_per_m2": 3.77, "asymmetry": 0.37, "isotope": "105Pd", "quadrupole_coupling_size_MHz": 60.1, "highest_NQR_line_MHz": 17.6}, "Pd3": {"Vzz_1e21_V_per_m2": -4.15, "asymmetry": 0.94, "isotope": "105Pd", "quadrupole_coupling_size_MHz": 66.2, "highest_NQR_line_MHz": 17.7}, "In": {"Vzz_1e21_V_per_m2": 0.66, "asymmetry": 0.59, "Vzz_axis": "along b", "isotope": "115In", "quadrupole_coupling_size_MHz": 12.4, "highest_NQR_line_MHz": 2.01}}}, "structure": {"cell": {"a": 2.904, "b": 3.605, "c": 14.612}, "sites": [["Mn", "2q", 0, 0, 0.0975], ["Mn", "2q", 0, 0, 0.2914], ["Pd", "1f", 0.5, 0.5, 0], ["Pd", "2t", 0.5, 0.5, 0.1943], ["Pd", "2t", 0.5, 0.5, 0.3899], ["In", "1c", 0, 0, 0.5]], "relaxed_in": "r²SCAN", "starting_structure": "a calculated one from the Alexandria database"}, "ground_state": {"method": "r²SCAN", "program": "our DFT code", "energy_above_hull_meV_per_atom": 16, "magnetic_order": "antiferromagnetic"}, "notes_on_the_results": {"notes": ["At In, a coarser mesh of k-points changes the gradient by 20%.", "By Löwdin's projections, In's p orbital along the axis of Vzz holds 0.77 electrons, and the two across it 0.82 each on average. These counts move charge from anions to cations, so they compare only between sites with like neighbours, and to about 0.03 electron. In our tests an imbalance of under 0.2 electron followed the gradient poorly.", "The gradient at Pd1, Pd2 and Pd3 is what is left of large parts that cancel. In our repeats of gradients over 0.3 × 10²¹ V/m² that passed our other checks, our DFT code's and VASP's sizes differed by over a quarter at 3 of 36 sites of Pd and 12 of 55 of Pt.", "At Mn1, Mn2, Pd1, Pd2 and Pd3, a coarser mesh of k-points may change the gradient by up to a quarter, or by 0.04 × 10²¹ V/m² where it is small.", "Where the asymmetry is near 1, Vzz's sign and axis say little.", "The remaining notes are on the crystal's structure and ground state.", "The crystal's relaxation began in space group P4/mmm with 10 atoms in the primitive cell, and didn't keep that symmetry."]}, "run_times": {"this_property": ["Our DFT code, r²SCAN single point with electric field gradients, 2 runs (20 atoms, spin-polarised): 2.4 min (280 k-points) and 3.6 min (624 k-points) on 16 vCPUs (Intel Xeon).", "Our DFT code, r²SCAN single point (20 atoms, 280 k-points, spin-polarised): 2.8 min on 16 vCPUs (Intel Xeon).", "Together these used 2.3 vCPU-hours."]}}